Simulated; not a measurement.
{"formula": "K3NbSe4", "space_group": "Pnma", "property": "point defect", "of": {"defect": "N on Se's site", "site": ["Se", "4c", 0.19, 0.25, 0.7624]}, "method": {"name": "r²SCAN+rVV10 supercell at one k-point, searched from several starting structures in PBEsol, corrected for its size, and set against HSE06's band edges", "program": "VASP 6.6.1, with our DFT code for the band edges and the permittivity, and pydefect 0.10.1 for the correction", "known_error": "Twenty-four acceptors' levels were 0.26 eV from measured ones on average, and mostly too deep, and localised holes were up to 0.8 eV too deep; formation energies were 0.5 eV off for Schottky and Frenkel pairs, nearly all in halides, and a like calculation of neutral oxygen vacancies was 0.8 eV off."}, "notes": ["Charges from +1 to −1 were calculated, in a supercell of 64 atoms whose images lie 13.6 Å apart. There, at one mean-value k-point, away from Γ, VASP relaxed 13 defect structures with PBEsol, and then, with r²SCAN+rVV10, the best at each charge that the defect held. A relaxation stops, often at its first step in the second functional, once it is predicted to gain under 4 meV more in the first or 8 meV in the second, and that gain is counted. One that runs out of steps may have up to 50 meV left. The size correction (after Kumagai and Oba) uses a static permittivity of 6.9 to 10.8 by axis. Of three sites it is on the one that is lowest at a charge of −1, by 0.41 and 0.45 eV in PBEsol. Its other charges were started only there, and on another site its levels may differ.", "N₂ is taken as no richer than at 1000 K and 1 bar, and all else is at 0 K.", "The remaining notes are on the crystal's structure and ground state.", "The gap in r²SCAN+rVV10 is typically 20 to 30% too narrow, by our tests."], "caution": "Some of these results are doubtful; see the notes after them.", "structure": {"cell": {"a": 9.597, "b": 11.005, "c": 9.659}, "sites": [["K", "4c", 0.1298, 0.25, 0.0886], ["K", "8d", 0.0562, 0.5457, 0.2923], ["Nb", "4c", 0.2122, 0.25, 0.5156], ["Se", "4c", 0.19, 0.25, 0.7624], ["Se", "4c", 0.4824, 0.25, 0.0848], ["Se", "8d", 0.1657, 0.5698, 0.9479]], "relaxed_in": "r²SCAN+rVV10", "starting_structure": "a calculated one from the Materials Project"}, "values": {"host_band_gap_eV": 2.66, "stable_charges": [0, -1], "further_charges_may_be_stable": true, "transition_levels": [{"charges": "0/-1", "above_valence_band_eV": 0.94, "below_conduction_band_eV": 1.72, "kind": "hole localised at the defect"}], "formation_energy_with_fermi_level_at_valence_band_top_eV": {"+1": 2.63, "0": 2.12, "-1": 3.06}, "formation_energy_with_fermi_level_in_mid_gap_eV": 1.73, "growth_for_these_energies": {"favours_the_defect": "most", "chemical_potentials_from_elements_at_0_K_eV": {"N": -1.03, "Se": -1.17}, "in_equilibrium_with": ["N₂ gas at 1000 K and 1 bar", "solid K₂Se from the Materials Project", "solid NbN from the Materials Project"]}, "unpaired_electrons": {"0": 1, "-1": 0}, "capture_of_a_carrier": {"charge_before": 0, "captures": "electron", "zero_phonon_line_eV": 1.72, "relaxation_energy_eV": 0.38, "mean_phonon_energy_meV": 21, "huang_rhys_factor": 17.7, "classical_barrier_to_nonradiative_capture_eV": 1.19, "emission_peak_if_radiative_eV": 1.34, "emission_width_at_300_K_eV": 0.34}}, "ground_state": {"method": "r²SCAN+rVV10", "program": "our DFT code", "energy_above_hull_meV_per_atom": 0, "magnetic_order": "none"}, "notes_on_the_results": {"notes": ["Aligned by the mean electrostatic potential, HSE06's valence-band top lies 0.25 eV below r²SCAN+rVV10's, and its conduction-band bottom 0.29 eV above r²SCAN+rVV10's, whose gap is 2.12 eV with the supercell's settings. Unless it is said below, a deep level stays put while those edges move, so its depth changes by that edge's shift.", "At the level (0/−1) the hole is localised on and around one Se (one with 5 K and 1 Nb neighbours). Its energy is taken from the orbital that it empties, in the distorted cell with that orbital filled, since r²SCAN would spread it out, and moves with the valence-band top from r²SCAN to HSE06. It isn't known whether the defect can turn positive, since no starting structure put a second hole into the first one's distortion.", "At a charge of −1, it has 1 Nb at 1.80 Å and 3 K at 2.87 to 3.09 Å, where Se had 1 Nb at 2.39 Å and 3 K at 3.20 to 3.30 Å, and lies 0.5 Å off the site, and one K atom has moved 0.8 Å towards the defect's site. At a charge of 0 the defect has the localised hole. 44% of its orbital is on one Se, with 24% on one N nearby. The Se's bond to Nb, of 2.49 Å, shortens by 0.02 Å, and its 5 bonds to K, of 3.22 to 3.49 Å, change by between −0.03 and +0.43 Å. The Se moves 0.26 Å relative to those neighbours.", "At a charge of +1 it or the atoms near it can rearrange, but the best such structure that was found misses being stable by 0.51 eV where it comes nearest: it has 1 Nb at 1.86 Å, 1 Se at 1.96 Å and 1 K at 2.93 Å, where Se had 1 Nb at 2.39 Å and 3 K at 3.20 to 3.30 Å (of which 2 K are now 4.32 to 4.64 Å away), and lies 1.7 Å off the site, and one Se atom has moved 0.9 Å off its site.", "At a charge of 0 the defect can capture an electron from the conduction-band bottom, which frees 1.72 eV. The atoms then move, by 4.7 amu^½ Å in mass-weighted distance, and give 0.38 eV to phonons, so the emission peaks at 1.34 eV. Of that relaxation, 0.17 eV is the correction for the cell's size, mostly for the ions' polarisation beyond it. The motion and its forces are only those within the cell. By the forces that set off that motion, the phonons' mean energy is 21 meV, and so the Huang–Rhys factor is 18. That makes the band 0.21 eV wide at half its height in the cold, and 0.34 eV at 300 K. The two states' parabolas cross 1.2 eV up, which is the classical barrier to capture without light. Any error in HSE06's gap passes into these energies. Stiff modes rule the phonons' mean energy, so the Huang–Rhys factor is a lower bound. In our tests in GaN, this method's emission peaks were 0.15 to 0.9 eV too low.", "Only the nearest neighbours are listed, so longer bonds may be left out. HSE06 often makes so wide a gap too narrow, by a few tenths of an eV or, in the widest, by over 2 eV, so levels may lie further from one edge or both than is given, and one just inside the true gap may be missed. The edges' error also passes into the formation energies of charged states, and of those with a shallow or localised carrier."]}, "run_times": {"this_property": ["Our DFT code, r²SCAN single point (32 atoms, 8 k-points): 24 s on 4 vCPUs (AMD EPYC).", "Our DFT code, r²SCAN single point (32 atoms, 36 k-points): 13 s on 16 vCPUs (AMD EPYC).", "Our DFT code, r²SCAN single point with band energies, 2 runs (32 atoms): 9 s (3×3×3 k-mesh, bands at 4 k-points) and 27 s (8 k-points, bands at 46 k-points) on 16 vCPUs (AMD EPYC).", "Our DFT code, r²SCAN single point with band energies (32 atoms, 8 k-points, bands at 4 k-points): 27 s on 4 vCPUs (AMD EPYC).", "Our DFT code, HSE06 single point (32 atoms, 4 k-points): 3.0 min on 32 vCPUs (Intel Xeon).", "Our DFT code, r²SCAN DFPT Γ-point phonons, permittivity and Born charges with their ground state (32 atoms, 3×3×3 k-mesh, further k-points of its own for the field's response): 7.2 min on 16 vCPUs (Intel Xeon).", "pydefect, finite-size charge corrections, 22 runs: 2 to 4 s each on 4 vCPUs, summing to 66 s.", "Its runs, timed or not, include those on the perfect crystal, and any on an element, but not those behind its hull of competing phases."]}}